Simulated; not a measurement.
{"formula": "ZnSe2O5", "space_group": "Pbcn", "property": "phonon spectrum", "method": {"name": "harmonic phonons by finite displacements in r²SCAN", "program": "The DFT code for the forces and phonopy 4.13 for the interpolation, with our own scripts for the force constants and sums", "known_error": "In our tests of r²SCAN on insulators without moments, the highest optical frequency at Γ, without any longitudinal shift, was typically 1.3% from the measured one (91 crystals) and the entropy at 298 K 1.2% (62), with nine in ten within about 6 and 4%, but one soft polar mode was 30% too low."}, "notes": ["The force constants are from frozen waves at 8 distinct wavevectors, on a superlattice that is at least 12 Å across.", "The LO–TO splitting is from Born charges and ε∞ found by perturbation theory with r²SCAN.", "The sums over the modes are given whether or not the crystal survives to each temperature, and leave out anharmonicity and thermal expansion.", "An instability between the calculated wavevectors could be missed, as could a weak one to a uniform strain.", "The Debye temperature is that of a Debye spectrum with the same mean frequency, and can lie far from the usual one, which rests on the sound waves.", "The dispersion's lines are in the reciprocal axes of the conventional cell, and run from Γ up to the wave that doubles the primitive cell. A point with * is interpolated, which is least sure for the lowest branches, and can make a real mode imaginary. At ζ = 0 the longitudinal modes have their shift for that direction. Only the lowest and the highest modes are listed, and … stands for the rest.", "Wavevectors q are in the reciprocal axes of the conventional cell.", "The remaining notes are on the crystal's structure and ground state.", "The gap in r²SCAN is typically 20 to 30% too narrow, by our tests."], "values": {"has_imaginary_modes": false, "highest_frequency_cm-1": 895, "optical_frequencies_at_gamma_cm-1": [51, 58, 66, 70, 91, 91, 92, 98, 109, 110, 114, 116, 119, 122, 127, 131, 132, 136, 142, 144, 148, 152, 156, 160, 161, 163, 165, 166, 170, 177, 180, 180, 183, 189, 191, 195, 200, 210, 211, 212, 217, 222, 235, 236, 246, 272, 273, 280, 289, 303, 313, 318, 341, 358, 363, 372, 374, 380, 390, 409, 418, 425, 430, 435, 438, 440, 445, 447, 448, 495, 500, 501, 505, 516, 519, 542, 552, 703, 709, 715, 731, 753, 762, 774, 806, 807, 809, 831, 832, 843, 843, 852, 895], "frequencies_at_zone_boundary_cm-1": {"q = (0, 1/2, 0)": [37, 37, 40, 40, 65, 65, 76, 76, 86, 86, 109, 109, 114, 114, 115, 115, 116, 116, 140, 140, 148, 148, 151, 151, 151, 151, 152, 152, 166, 166, 170, 170, 174, 174, 182, 182, 190, 190, 201, 201, 207, 207, 222, 222, 230, 230, 249, 249, 273, 273, 285, 285, 305, 305, 333, 333, 366, 366, 367, 367, 386, 386, 418, 418, 421, 421, 437, 437, 446, 446, 446, 446, 501, 501, 504, 504, 520, 520, 549, 549, 708, 708, 756, 756, 757, 757, 788, 788, 806, 806, 838, 838, 839, 839, 895, 895], "q = (1/2, 1/2, 1/2)": [59, 59, 59, 59, 76, 76, 76, 76, 102, 102, 102, 102, 114, 114, 114, 114, 128, 128, 128, 128, 146, 146, 146, 146, 158, 158, 158, 158, 162, 162, 162, 162, 177, 177, 177, 177, 198, 198, 198, 198, 212, 212, 212, 212, 227, 227, 227, 227, 283, 283, 283, 283, 318, 318, 318, 318, 376, 376, 376, 376, 396, 396, 396, 396, 432, 432, 432, 432, 440, 440, 440, 440, 503, 503, 503, 503, 542, 542, 542, 542, 714, 714, 714, 714, 780, 780, 780, 780, 836, 836, 836, 836, 844, 844, 844, 844], "q = (1/2, 1/2, 0)": [59, 59, 64, 64, 81, 81, 84, 84, 98, 98, 103, 103, 105, 105, 112, 112, 121, 121, 137, 137, 139, 139, 141, 141, 150, 150, 158, 158, 169, 169, 176, 176, 177, 177, 182, 182, 192, 192, 194, 194, 201, 201, 208, 208, 223, 223, 239, 239, 273, 273, 287, 287, 321, 321, 333, 333, 366, 366, 381, 381, 406, 406, 407, 407, 424, 424, 434, 434, 440, 440, 445, 445, 501, 501, 506, 506, 534, 534, 556, 556, 707, 707, 734, 734, 768, 768, 785, 785, 811, 811, 841, 841, 856, 856, 863, 863], "q = (1/2, 0, 0)": [60, 60, 61, 61, 81, 81, 86, 86, 96, 96, 101, 101, 103, 103, 120, 120, 121, 121, 128, 128, 136, 136, 142, 142, 148, 148, 164, 164, 171, 171, 172, 172, 177, 177, 184, 184, 189, 189, 203, 203, 205, 205, 205, 205, 220, 220, 240, 240, 274, 274, 287, 287, 320, 320, 333, 333, 370, 370, 377, 377, 403, 403, 409, 409, 427, 427, 435, 435, 439, 439, 440, 440, 501, 501, 509, 509, 534, 534, 565, 565, 702, 702, 730, 730, 776, 776, 788, 788, 806, 806, 841, 841, 849, 849, 867, 867], "q = (1/2, 0, 1/2)": [62, 62, 62, 62, 80, 80, 80, 80, 94, 94, 94, 94, 113, 113, 113, 113, 134, 134, 134, 134, 142, 142, 142, 142, 151, 151, 151, 151, 168, 168, 168, 168, 179, 179, 179, 179, 198, 198, 198, 198, 216, 216, 216, 216, 224, 224, 224, 224, 283, 283, 283, 283, 318, 318, 318, 318, 377, 377, 377, 377, 397, 397, 397, 397, 433, 433, 433, 433, 437, 437, 437, 437, 503, 503, 503, 503, 545, 545, 545, 545, 710, 710, 710, 710, 783, 783, 783, 783, 833, 833, 833, 833, 845, 845, 845, 845], "q = (0, 0, 1/2)": [64, 64, 65, 65, 76, 76, 79, 79, 99, 99, 106, 106, 116, 116, 117, 117, 129, 129, 129, 129, 138, 138, 141, 141, 142, 142, 153, 153, 157, 157, 161, 161, 180, 180, 189, 189, 190, 190, 202, 202, 203, 203, 216, 216, 240, 240, 242, 242, 273, 273, 276, 276, 321, 321, 332, 332, 367, 367, 371, 371, 402, 402, 411, 411, 424, 424, 435, 435, 446, 446, 462, 462, 501, 501, 505, 505, 513, 513, 559, 559, 704, 704, 722, 722, 752, 752, 806, 806, 819, 819, 842, 842, 843, 843, 851, 851], "q = (0, 1/2, 1/2)": [67, 67, 67, 67, 85, 85, 85, 85, 99, 99, 99, 99, 111, 111, 111, 111, 128, 128, 128, 128, 140, 140, 140, 140, 148, 148, 148, 148, 163, 163, 163, 163, 186, 186, 186, 186, 196, 196, 196, 196, 208, 208, 208, 208, 240, 240, 240, 240, 275, 275, 275, 275, 326, 326, 326, 326, 370, 370, 370, 370, 405, 405, 405, 405, 436, 436, 436, 436, 449, 449, 449, 449, 503, 503, 503, 503, 530, 530, 530, 530, 715, 715, 715, 715, 779, 779, 779, 779, 833, 833, 833, 833, 848, 848, 848, 848]}, "dispersion_cm-1": {"(ζ, 0, 0)": {"ζ = 0": [0, 0, 0, 51, 58, 66, 72, 91, 91, 98, 109, 110, 110, 114, 116, 119, 122, 127, "…", 842, 843, 843, 852, 895], "ζ = 1/4*": [31, 34, 56, 67, 69, 74, 77, 87, 87, 91, 101, 102, 108, 110, 119, "…", 842, 845, 850, 852, 886], "ζ = 1/2": [60, 60, 61, 61, 81, 81, 86, 86, 96, 96, 101, 101, 103, 103, 120, 120, 121, 121, 128, 128, 136, 136, 142, 142, 148, 148, 164, 164, 171, 171, "…", 788, 788, 806, 806, 841, 841, 849, 849, 867, 867]}, "(0, ζ, 0)": {"ζ = 0": [0, 0, 0, 51, 58, 66, 70, 91, 91, 92, 98, 109, 110, 114, 116, 119, 122, 127, "…", 832, 843, 843, 895, 895], "ζ = 1/4*": [20, 21, 41, 49, 54, 66, 67, 86, 89, 98, 102, 102, 110, 115, 116, "…", 835, 842, 842, 895, 895], "ζ = 1/2": [37, 37, 40, 40, 65, 65, 76, 76, 85, 85, 109, 109, 114, 114, 115, 115, 117, 117, 140, 140, 148, 148, 151, 151, 151, 151, 152, 152, 166, 166, 171, 171, "…", 788, 788, 806, 806, 838, 838, 839, 839, 895, 895]}, "(0, 0, ζ)": {"ζ = 0": [0, 0, 0, 51, 58, 66, 70, 91, 91, 92, 98, 109, 110, 114, 116, 119, 122, "…", 833, 843, 843, 852, 895], "ζ = 1/4*": [35, 38, 52, 63, 69, 72, 78, 90, 94, 94, 95, 102, 109, 111, 112, "…", 835, 843, 843, 849, 881], "ζ = 1/2": [64, 64, 65, 65, 76, 76, 79, 79, 99, 99, 106, 106, 116, 116, 117, 117, 129, 129, 129, 129, 138, 138, 141, 141, 142, 142, 153, 153, 157, 157, "…", 806, 806, 819, 819, 842, 842, 843, 843, 851, 851]}}, "density_of_states": {"bin_width_cm-1": 50, "percent_of_modes": [1, 10, 15, 15, 9, 4, 4, 6, 10, 0, 7, 1, 0, 0, 4, 4, 7, 2]}, "mean_frequency_cm-1": 343, "mean_frequency_by_element_cm-1": {"Zn": 160, "Se": 249, "O": 417}, "debye_temperature_of_the_mean_frequency_K": 658, "widest_gap_cm-1": 94, "branch_groups": [{"branches": 48, "range_cm-1": [0, 258], "kinetic_energy_percent": {"O": 41, "Se": 35, "Zn": 24}}, {"branches": 4, "range_cm-1": [267, 291], "kinetic_energy_percent": {"O": 89}}, {"branches": 4, "range_cm-1": [303, 343], "kinetic_energy_percent": {"O": 59, "Se": 39}}, {"branches": 16, "range_cm-1": [358, 481], "kinetic_energy_percent": {"O": 86, "Se": 12}}, {"branches": 8, "range_cm-1": [495, 605], "kinetic_energy_percent": {"O": 87, "Se": 12}}, {"branches": 16, "range_cm-1": [699, 895], "kinetic_energy_percent": {"O": 85, "Se": 15}}], "zero_point_energy_meV_per_atom": 63.8, "vibrational_free_energy_meV_per_atom": {"50 K": 63, "100 K": 61, "200 K": 50, "298 K": 30, "600 K": -66, "1000 K": -249}, "vibrational_entropy_J_per_K_mol_atoms": {"50 K": 1.9, "100 K": 6.6, "200 K": 15.5, "298 K": 22.6, "600 K": 37.6, "1000 K": 49.7}, "isochoric_heat_capacity_J_per_K_mol_atoms": {"50 K": 4.1, "100 K": 9.7, "200 K": 16.0, "298 K": 19.3, "600 K": 23.1, "1000 K": 24.2}, "isochoric_specific_heat_at_298_K_J_per_g_K": 0.51, "mean_on_site_force_constant_N_per_m": {"Zn": 120, "Se": 502, "O": 220}, "rms_displacement_along_one_axis_at_298_K_Å": {"Zn": 0.095, "Se": 0.087, "O": 0.112}, "rms_displacement_along_one_axis_at_0_K_Å": {"Zn": 0.045, "Se": 0.039, "O": 0.064}, "rms_displacement_by_axis_at_298_K_Å": {"Zn": {"a": 0.101, "b": 0.094, "c": 0.09}, "Se": {"a": 0.081, "b": 0.085, "c": 0.095}, "O": {"a": 0.112, "b": 0.102, "c": 0.121}}}, "structure": {"cell": {"a": 6.801, "b": 10.436, "c": 6.055}, "sites": [["Zn", "4c", 0, 0.0597, 0.25], ["Se", "8d", 0.1319, 0.3453, 0.0296], ["O", "4c", 0, 0.4309, 0.25], ["O", "8d", 0.1579, 0.0668, 0.5448], ["O", "8d", 0.1951, 0.2097, 0.1569]], "relaxed_in": "r²SCAN", "starting_structure": "a calculated one from the Materials Project"}, "ground_state": {"method": "r²SCAN", "program": "dft", "energy_above_hull_meV_per_atom": 0, "magnetic_order": "none"}, "notes_on_the_results": {"notes": ["The optical frequencies at Γ are without the shift of the longitudinal modes, which takes none above the highest.", "The zone's boundary is listed only where a wave doubles the cell. The softest mode there has 58% of its kinetic energy on Se, 25% on O and 16% on Zn, and moves the atoms mostly along c. O moves furthest."]}, "run_times": {"this_property": ["r²SCAN single point (32 atoms, 32 k-points): 26 s on 4 vCPUs (AMD EPYC).", "r²SCAN single point, 111 runs: from 13 s (32 atoms, 32 k-points) to 66 s (64 atoms, 16 k-points) on 16 vCPUs (AMD EPYC), summing to 58 min.", "r²SCAN DFPT permittivity and Born charges with their ground state (32 atoms, 24 k-points, further k-points of its own for the field's response): 30 s on 16 vCPUs (AMD EPYC).", "phonopy, phonon spectrum and thermal properties from given force constants (32 atoms): 6 s on 4 vCPUs (AMD EPYC).", "phonopy, phonon density of states from given force constants (32 atoms): 2 s on 4 vCPUs (AMD EPYC).", "phonopy, phonon dispersion from given force constants (32 atoms): 2 s on 4 vCPUs (AMD EPYC).", "Together these used 16 vCPU-hours."]}}